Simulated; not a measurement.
{"formula": "CuGe3As4", "space_group": "Pmn2_1", "property": "plasma frequency and Fermi velocity", "method": {"name": "r²SCAN", "program": "The DFT code and BoltzTraP2 26.3.1", "known_error": "In our tests on 28 metals, its plasma frequencies missed the measured ones by 13% in the median and were mostly too high, most of all in the magnets Fe and FeSn, at 1.7 and 2.6 times the measured."}, "notes": ["BoltzTraP2 interpolated the bands from 270 irreducible k-points. The sums over the Fermi surface are at 300 K, without spin–orbit coupling. The plasma frequency is Drude's, unscreened. All electrons are taken to have one mean free path λ, which isn't calculated. Correlations that make electrons heavier are left out."], "caution": "Some of these results are doubtful; see the notes after them.", "structure": {"cell": {"a": 8.446, "b": 6.628, "c": 6.411}, "sites": [["Cu", "2a", 0, 0.1695, 0], ["Ge", "2a", 0, 0.8197, 0.4972], ["Ge", "4b", 0.2479, 0.3265, 0.4953], ["As", "2a", 0, 0.171, 0.368], ["As", "2a", 0, 0.8312, 0.8828], ["As", "4b", 0.2403, 0.3198, 0.8815]], "relaxed_in": "r²SCAN", "starting_structure": "a calculated one from the Alexandria database"}, "values": {"plasma_frequency_eV": 3.37, "rms_fermi_velocity_1e5_m_per_s": 7.63, "resistivity_times_mean_free_path_1e-16_ohm_m2": 34.5, "lowest_plasma_frequency_eV": 1.2, "highest_plasma_frequency_eV": 5.53, "resistivity_times_mean_free_path_along_best_axis_1e-16_ohm_m2": 13.4, "resistivity_times_mean_free_path_along_worst_axis_1e-16_ohm_m2": 192}, "ground_state": {"method": "r²SCAN", "program": "dft", "energy_above_hull_meV_per_atom": 74, "magnetic_order": "none"}, "notes_on_the_results": {"notes": ["The plasma frequency is 5.53 eV along a, 1.44 along c and 1.20 along b, with a root mean square of 3.37. On their own k-mesh, these sums have 0.17 states per eV and atom at the Fermi level.", "The resistivity times λ is 13.4 × 10⁻¹⁶ Ω m² along a, 138 along c and 192 along b, with a harmonic mean of 34.5.", "Its free electrons move almost only along one direction. Such a metal often opens a gap by a Peierls distortion, which needs a larger cell or less symmetry than the relaxation allows."]}, "run_times": {"this_property": ["r²SCAN single point with band energies, 5 runs (16 atoms, 120 k-points): from 15 s (bands at 45 k-points) to 3.7 min (bands at 320 k-points) on 16 vCPUs (Intel Xeon), summing to 7.4 min.", "BoltzTraP2, band interpolation and Boltzmann transport, 3 runs (16 atoms, 6 bands): from 3 s (45 irreducible k-points) to 3 s (270 irreducible k-points) on 4 vCPUs (AMD EPYC), summing to 9 s.", "Together these used 2.0 vCPU-hours."]}}